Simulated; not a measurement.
{"formula": "Zr5Sn3P", "space_group": "P6_3/mcm", "property": "optical response and colour of a metal", "method": {"name": "r²SCAN", "program": "dft", "known_error": "In our tests on 21 metals, its reflectance near 633 nm missed the measured one by 4 percentage points in the median, but by 19 to 28 in copper, TiN and AuAl₂, and in an earlier test by 38 in VN."}, "notes": ["The spectrum is that of independent particles, without local fields or spin–orbit coupling. The free electrons' damping isn't calculated, but taken as 0.1 eV. The transitions between bands are smeared by 0.1 eV, and their lifetimes, which would smooth peaks and dips, are left out.", "A reflectance is a flat surface's at normal incidence, and the colour is that of its mirror reflection in daylight. They and ε are means over polarisations. The film is free-standing and has that mean ε, and the sunlight is AM1.5G. The sphere is far smaller than the wavelength, and a value for a range is a mean over photon energy.", "The lowest plasmon is taken as the first energy at which ε₁ rises through zero with an ε₂ under 2, or under 5 if that zero is sharp. The strongest peak of energy loss can lie far higher. Over 8 eV ε₁ often grazes zero, so the plasmon can be many eV wide, and another zero could have counted. Its energy hasn't been tested against measurement."], "values": {"unscreened_plasma_energy_of_free_electrons_eV": 2.74, "least_unscreened_plasma_energy_over_polarisations_eV": 2.36, "polarisation_of_plasmon_and_onset": "along c", "lowest_plasmon_eV": 17.28, "interband_onset_eV": null, "reflectance_percent": {"450 nm": 46, "550 nm": 50, "633 nm": 52, "650 nm": 52}, "permittivity_at_633_nm": {"ε1": 5.6, "ε2": 22}, "interband_ε2": {"0.5 eV": 36, "0.75 eV": 30, "1 eV": 30, "1.25 eV": 21, "1.5 eV": 21, "2 eV": 22, "3 eV": 13, "5 eV": 12}, "colour_CIELAB": {"L*": 76, "a*": 0, "b*": 5, "C*": 5}, "sunlight_absorbed_by_an_opaque_piece_percent": 48, "daylight_through_a_10_nm_film_percent": 23, "width_of_hyperbolic_range_eV": 0.0, "absorption_of_a_small_sphere_in_water_um2_per_um3": {"400 to 700 nm": 14, "700 to 1350 nm": 5.0}, "mean_interband_ε2_from_800_to_2500_nm": 27}, "structure": {"cell": {"a": 8.602, "c": 5.95}, "sites": [["Zr", "4d", "1/3", "2/3", 0], ["Zr", "6g", 0.25, 0, 0.25], ["Sn", "6g", 0.6004, 0, 0.25], ["P", "2b", 0, 0, 0]], "relaxed_in": "r²SCAN", "starting_structure": "a calculated one from the Materials Project"}, "ground_state": {"method": "r²SCAN", "program": "dft", "energy_above_hull_meV_per_atom": 0, "magnetic_order": "none"}, "notes_on_the_results": {"notes": ["The free electrons' plasma energy is 2.74 eV (2.4 across c and 3.4 along c). The plasmon is given for light polarised along c, where the crystal conducts best. That polarisation's ε₁ first rises through zero at 0.78 eV, but with an ε₂ of 35 that is too damped to count as a plasmon. The lowest zero that is sharp, or has little loss, is the plasmon at 17.28 eV.", "Up to 8 eV, the mean ε₂ of the transitions between bands has a local peak of 14 at 3.8 eV. For light polarised along c, the ε₂ of the transitions between bands is already over 1 at 0.3 eV, the lowest energy that is looked at, so no onset is given. A clear window, in which it stays under 1 just above the plasmon, is looked for only where the plasmon lies under 5 eV.", "At 633 nm, depending on the polarisation, it reflects 51% across c and 54% along c, a contrast of 3 points.", "The absorption of a small sphere of it in water has no strong, clear peak between 0.5 and 5 eV, but rises to 44 μm² per μm³ by 5 eV. The sphere's plasmon needs ε₁ near −3.5 and a small ε₂.", "From 3.96 eV to 4.74 eV, ε₁ is negative for one polarisation and positive for another, and that is the widest of several such stretches. But to count as hyperbolic it has to be larger in size than ε₂ in both, and no such range is 0.05 eV wide. Within that stretch it comes nearest at 4.56 eV, where ε is 1.9 + 14i across c and −1.7 + 13i along c."]}, "run_times": {"this_property": ["r²SCAN single point with independent-particle optics (18 atoms, 200 k-points, 158 empty bands): 62 min on 4 vCPUs (AMD EPYC)."]}}